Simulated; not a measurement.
{"formula": "Ag2GaCrF8", "space_group": "Cmmm", "property": "magnetocrystalline anisotropy and orbital moments", "method": {"name": "r²SCAN with spin–orbit coupling, in the projected form, by second variation", "program": "dft", "known_error": "On insulators with first-row d³ or high-spin d⁵ ions in our tests, it missed the measured anisotropy by up to 0.35 meV per magnetic atom. On eight of those in the DFT code, second variation missed by up to 0.13 meV, which was half of that crystal's measured value, and gave the wrong sign for one with a tiny anisotropy. r²SCAN has no unique form for spins that can tilt. On 60 random magnets with small cells, in the DFT code but with older PAW data and coarser k-meshes, the spin–orbit part in its multicollinear form, which we trust less, differed from the projected form's by a median of 21%, and had the other sign for 6. In the projected form, second variation came within 10% of self-consistent runs for 56 of the 58 of those that had both."}, "notes": ["These values belong to the calculated collinear order, which may well not be the real one, and another order would have others.", "The anisotropy field is 2K/M, the magnetic hardness is √(K/μ₀M²), and the bound on the energy product is for a coercivity as large as that field.", "The anisotropy is for 0 K, and includes the dipolar energy. We haven't tested the orbital moments against measurements.", "An element's sites are numbered as they come in the structure.", "The remaining notes are on the crystal's structure and ground state.", "In our tests on five chlorides and bromides, the gap in r²SCAN with a U was up to 1.5 eV too narrow. We have tested no fluoride, whose gap may be several eV too narrow.", "r²SCAN+U can choose the wrong magnetic order, or give one to a crystal that really has none."], "caution": "Some of these results are doubtful; see the notes after them.", "values": {"anisotropy_constant_MJ_per_m3": 0.054, "anisotropy_energy_meV_per_magnetic_atom": 0.058, "easy_axis": "b", "hard_axis": "c", "direction_is_clear_of_the_known_error": false, "anisotropy_field_T": 0.66, "magnetic_hardness_parameter": 1.27, "bound_on_the_energy_product_kJ_per_m3": 8, "spin_magnetisation_T": 0.21, "orbital_moments_μB": {"spins along b": {"Cr": -0.028}, "spins along a": {"Cr": -0.028}}}, "structure": {"cell": {"a": 7.411, "b": 7.565, "c": 6.04}, "sites": [["Ag", "4k", 0, 0, 0.2482], ["Ga", "2b", 0.5, 0, 0], ["Cr", "2c", 0.5, 0, 0.5], ["F", "4g", 0.2543, 0, 0], ["F", "4h", 0.247, 0, 0.5], ["F", "8n", 0, 0.3353, 0.2504]], "relaxed_in": "r²SCAN+U (U = 1 eV on Cr)", "starting_structure": "a calculated one from the Alexandria database"}, "ground_state": {"method": "r²SCAN+U", "program": "dft", "energy_above_hull_meV_per_atom": 64, "magnetic_order": "ferromagnetic", "kind_of_order_is_decided_in_this_method": false}, "notes_on_the_results": {"notes": ["Spin–orbit coupling is added to the collinear state by second variation. In r²SCAN the spin moments within atomic spheres are Cr 2.37, F2 0.03 μB. This calculation leaves out the U, so its moments and gap differ from the ground state's. Without spin–orbit coupling, and on a rough k-mesh, the gap is about 2.4 eV.", "The easiest direction comes out as b. Spins along a cost 0.058 meV per magnetic atom more, and along c, the hardest, 0.102. The barrier between the first two is K = 0.054 MJ/m³. In our tests on insulators semilocal functionals have missed by as much as this K, so which direction is easiest is in some doubt.", "In meV per magnetic atom, the energy along a less that along b is made of +0.062 from spin–orbit coupling in second variation and −0.005 from the dipolar fields between the atoms (without a sample's shape). Half the change in each element's spin–orbit energy is Ag +0.009, Ga +0.000, Cr +0.048, F +0.005. That splits what two elements cause together equally between them, and would add up to the first part if second order were exact.", "Orbital moments are means over a site's atoms, projected on orthogonalised (Löwdin) atomic orbitals, in second variation, and positive where parallel to the atom's spin.", "The dipolar part is summed over the spin density of the run without spin–orbit coupling. It leaves out each atom's field on itself, taking an atom to be all the points that lie nearest to it. With touching spheres as the atoms, it would be +0.004 meV per magnetic atom, in place of −0.005.", "In its projected form, r²SCAN sees the spin density only along the direction that is being tested, so a tilt of the spins away from that direction has no exchange field.", "The finest k-mesh has 432 points, with a smearing of 0.05 eV. The directions are compared by their free energies at that smearing. The PAW data and the cutoff, of 627 eV, are the defaults of the DFT code.", "The remaining notes are on the crystal's structure and ground state.", "The magnetic order is undecided, since the lowest states are too close to rank with confidence.", "The gap depends on the order: in r²SCAN+U and on the same k-points, another state, with opposed spins and no net moment, has a gap that is 0.11 eV wider."]}, "run_times": {"this_property": ["r²SCAN single point (12 atoms, 54 k-points, spin-polarised): 16 s on 4 vCPUs (Intel Xeon).", "NumPy and SciPy, dipolar sum over the spin density: 8 s on 4 vCPUs (Intel Xeon).", "r²SCAN single point with force-theorem magnetic anisotropy, continued from the converged state (12 atoms, 54 k-points, 432-point k-mesh for the non-self-consistent bands, spin-polarised): 90 s on 4 vCPUs (Intel Xeon).", "Together these used 7.6 vCPU-minutes."]}}